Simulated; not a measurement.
{"formula": "YO(NO3)", "space_group": "Pcca", "property": "Seebeck coefficient against doping and temperature", "of": {"carriers": "electrons"}, "method": {"name": "Boltzmann equation at a constant relaxation time, on r²SCAN's bands with spin–orbit coupling and without rVV10", "program": "The DFT code and BoltzTraP2 26.3.1", "known_error": "In our only tests with gaps over 1 eV in r²SCAN, on three oxides and TiCoSb, whose gaps reach 2.2 eV, it fell short of all 14 measured coefficients, typically by a third. Our checks add no k-points between the lines that a note describes, so a value can occasionally be off by several times what they show, above all where many bands cross near an edge, as in a supercell."}, "notes": ["Each mass is that of one parabolic band with as many electrons and the same conductivity or Seebeck coefficient.", "The values without an axis are for grains of all orientations side by side.", "While one sign of carrier conducts, the coefficient depends on how the relaxation time changes with energy, and not on its length. The second set of values has scattering in proportion to the density of states, which in doped crystals missed measurements by more, nearly always falling short, and sometimes had the wrong sign.", "Doping only moves the Fermi level in the static crystal's bands, which is crude at 10²¹ per cm³. Phonon drag and polarons are left out, and whether the crystal can be so doped or so heated isn't calculated.", "The remaining notes are on the crystal's structure and ground state.", "The gap in r²SCAN+rVV10 is typically 20 to 30% too narrow, by our tests."], "caution": "Some of these results are doubtful; see the notes after them.", "structure": {"cell": {"a": 5.449, "b": 9.185, "c": 5.45}, "sites": [["Y", "4c", 0, 0.1228, 0.25], ["N", "4c", 0, 0.6434, 0.25], ["O", "4c", 0, 0.5136, 0.25], ["O", "4d", 0.25, 0, 0.0105], ["O", "8f", 0.1404, 0.2823, 0.8926]], "relaxed_in": "r²SCAN+rVV10", "starting_structure": "a calculated one from the Materials Project"}, "values": {"net_doping_per_cm3": [1e+18, 1e+19, 1e+20, 1e+21], "seebeck_coefficient_microvolt_per_K": {"300 K": [-792, -593, -395, -194], "600 K": [-831, -633, -434, -233], "900 K": [-854, -655, -457, -257]}, "seebeck_coefficient_with_scattering_by_density_of_states_microvolt_per_K": {"300 K": [-800, -601, -403, -201], "600 K": [-830, -632, -433, -231], "900 K": [-852, -654, -455, -255]}, "seebeck_coefficient_by_axis_microvolt_per_K": {"a": {"300 K": [-791, -592, -394, -194], "600 K": [-823, -625, -426, -224], "900 K": [-840, -642, -443, -242]}, "b": {"300 K": [-751, -553, -354, -153], "600 K": [-787, -588, -390, -187], "900 K": [-811, -612, -414, -213]}, "c": {"300 K": [-799, -600, -401, -200], "600 K": [-842, -643, -444, -244], "900 K": [-867, -668, -470, -270]}}, "conductivity_over_relaxation_time_1e18_per_ohm_m_s": {"300 K": [0.0022, 0.022, 0.22, 2.2], "600 K": [0.0019, 0.019, 0.19, 1.9], "900 K": [0.0016, 0.016, 0.16, 1.6]}, "conductivity_over_relaxation_time_by_axis_1e18_per_ohm_m_s": {"a": {"300 K": [0.0028, 0.028, 0.28, 2.8], "600 K": [0.0024, 0.024, 0.24, 2.3], "900 K": [0.0019, 0.019, 0.19, 1.8]}, "b": {"300 K": [0.00048, 0.0048, 0.047, 0.42], "600 K": [0.0003, 0.003, 0.029, 0.27], "900 K": [0.0002, 0.002, 0.02, 0.19]}, "c": {"300 K": [0.0033, 0.033, 0.33, 3.3], "600 K": [0.003, 0.03, 0.3, 3.0], "900 K": [0.0027, 0.027, 0.27, 2.7]}}, "fermi_level_above_the_conduction_band_bottom_eV": {"300 K": [-0.19, -0.13, -0.07, 0.0], "600 K": [-0.41, -0.29, -0.17, -0.04], "900 K": [-0.65, -0.47, -0.29, -0.1]}, "conductivity_mass_in_electron_masses": {"300 K": [13, 13, 13, 13], "600 K": [15, 15, 15, 15], "900 K": [18, 18, 18, 18]}, "seebeck_mass_in_electron_masses": {"300 K": [10, 10, 10, 9.1], "600 K": [6.8, 6.8, 6.8, 6.4], "900 K": [5.4, 5.4, 5.4, 5.2]}, "highest_power_factor_over_relaxation_time_1e10_W_per_m_K2_s": {"300 K": 8.1, "600 K": 10, "900 K": 10}, "doping_at_that_power_factor_per_cm3": {"300 K": 1e+21, "600 K": 1e+21, "900 K": 1e+21}, "seebeck_coefficient_at_that_power_factor_microvolt_per_K": {"300 K": -194, "600 K": -233, "900 K": -257}, "gap_of_these_bands_eV": 3.3}, "ground_state": {"method": "r²SCAN+rVV10", "program": "dft", "energy_above_hull_meV_per_atom": 0, "magnetic_order": "none"}, "notes_on_the_results": {"notes": ["The electrons are so heavy that they may hop rather than move in bands, which the calculation assumes.", "The bands have a gap of 3.30 eV, against a gap of 3.30 eV without spin–orbit coupling.", "Within 0.3 eV of their bottom, the conduction bands have minima at Γ (one valley), at the zone-boundary point k = (0.5, 0.5, 0) (one valley, 0.09 eV higher), at the zone-boundary point k = (0, 0, 0.5) (one valley, 0.13 eV higher), at the zone-boundary point k = (0.5, 0, 0.5) (one valley, 0.22 eV higher) and further off at other points. Here k is in the reciprocal axes of the conventional cell. Valleys with a barrier of under 15 meV between them count as one. Where two bands cross, the interpolation can make the crossing look like a valley.", "The sums count the calculated bands' states within 1.2 eV of the band edges, with BoltzTraP2's limit on the Fermi function's argument (fd._FD_XMAX) set to 60. For the second set, our script finds the mean squared velocity at each energy in bins of 0.005 meV, on up to eight randomly shifted k-meshes.", "BoltzTraP2 interpolated the bands from 343 k-points that symmetry leaves distinct, and misses further points near the edges by about 1 meV. The crystal's lattice planes lie up to 9.2 Å apart, so each k-point near a band edge was put on a line of 12 across the zone, at right angles to those planes. As a check, the sums were repeated with lines of half as many, and with a Fourier series that is smoother from one line to the next, each time with other random shifts. That changes the given tables of Seebeck coefficients and conductivities by 2% or less, with a coefficient's size taken as at least 86 μV/K and at most 500.", "The highest power factor is sought among the dopings of 10¹⁷ to 10²¹ per cm³ that give the coefficient the carriers' own sign, and leave the Fermi level within 0.5 eV of the gap. At 300, 600 and 900 K it is still rising at one of those limits.", "The remaining notes are on the crystal's structure and ground state.", "Only estimates put some other structures of this formula higher, so one may still be lower. They rest partly on a stored DFT result in the DFT code's r²SCAN, shifted by a fit to the scale of the DFT code's r²SCAN+rVV10, and partly on a structure that a learned potential relaxed, and DFT didn't."]}, "run_times": {"this_property": ["r²SCAN single point (24 atoms, 36 k-points): 9 s on 4 vCPUs (AMD EPYC).", "r²SCAN single point (24 atoms, 150 k-points): 8 s on 16 vCPUs (AMD EPYC).", "r²SCAN single point with band energies (24 atoms, 36 k-points, bands at 72 k-points): 12 s on 16 vCPUs (AMD EPYC).", "r²SCAN single point with band energies, 2 runs (24 atoms, 36 k-points): 13 s (bands at 14 k-points) and 15 s (bands at 27 k-points) on 4 vCPUs (AMD EPYC).", "r²SCAN+SOC single point with band energies, 2 runs (24 atoms, 36 k-points): 9 s (bands at 36 k-points) and 83 s (bands at 155 k-points) on 16 vCPUs.", "r²SCAN+SOC single point with band energies (24 atoms, 36 k-points, bands at 194 k-points): 2.3 min on 16 vCPUs (Intel Xeon).", "BoltzTraP2, band interpolation and Boltzmann transport, 3 runs (24 atoms, 14 bands): from 13 s (179 irreducible k-points) to 23 s (343 irreducible k-points) on 4 vCPUs (AMD EPYC), summing to 49 s.", "BoltzTraP2, band interpolation and search for valleys (24 atoms, 14 bands, 155 irreducible k-points): 2 s on 4 vCPUs (AMD EPYC).", "Together these used 73 vCPU-minutes."]}}